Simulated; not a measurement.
{"formula": "SnS2", "space_group": "P6_3mc", "property": "point defect", "of": {"defect": "O on S's site", "site": ["S", "2b", "1/3", "2/3", 0.3774]}, "method": {"name": "r²SCAN+rVV10 supercell at one k-point, searched from several starting structures in PBEsol, corrected for its size, and set against HSE06's band edges", "program": "VASP 6.6.1, with our DFT code for the band edges and the permittivity, and pydefect 0.10.1 for the correction", "known_error": "This sort of defect wasn't checked systematically, but donors' levels deeper than 0.1 eV were 0.4 eV from measured ones on average, and anion vacancies' 0.6 eV, and localised holes were up to 0.8 eV too deep; formation energies were 0.5 eV off for Schottky and Frenkel pairs, nearly all in halides, and a like calculation of neutral oxygen vacancies was 0.8 eV off."}, "notes": ["Charges from +2 to −2 were calculated, in a supercell of 54 atoms whose images lie 11.0 Å apart. There, at one mean-value k-point, away from Γ, VASP relaxed 16 defect structures with PBEsol, and then, with r²SCAN+rVV10, the best at each charge that the defect held. A relaxation stops, often at its first step in the second functional, once it is predicted to gain under 4 meV more in the first or 8 meV in the second, and that gain is counted. One that runs out of steps may have up to 50 meV left. The size correction (after Kumagai and Oba) uses a static permittivity of 5.5 to 16.8 by axis. Of two sites it is on the one that is lowest at a charge of 0, by 0.01 eV in PBEsol. Its other charges were started only there, and on another site its levels may differ.", "O₂ is taken as no richer than at 1000 K and 1 bar, and all else is at 0 K.", "The remaining notes are on the crystal's structure and ground state.", "The gap in r²SCAN+rVV10 is typically 20 to 30% too narrow, by our tests."], "caution": "Some of these results are doubtful; see the notes after them.", "values": {"host_band_gap_eV": 2.15, "stable_charges": [1, 0], "transition_levels": [{"charges": "+1/0", "above_valence_band_eV": 0.11, "below_conduction_band_eV": 2.04}], "formation_energy_with_fermi_level_at_valence_band_top_eV": {"+2": 0.6, "+1": 0.59, "0": 0.71}, "formation_energy_with_fermi_level_in_mid_gap_eV": 0.71, "growth_for_these_energies": {"favours_the_defect": "most", "chemical_potentials_from_elements_at_0_K_eV": {"O": -2.15, "S": 0.0}, "in_equilibrium_with": ["solid SnO₂ from the Materials Project"]}, "unpaired_electrons": {"+1": 1, "0": 0}}, "structure": {"cell": {"a": 3.661, "c": 11.943}, "sites": [["Sn", "2b", "1/3", "2/3", 0], ["S", "2a", 0, 0, 0.1227], ["S", "2b", "1/3", "2/3", 0.3774]], "relaxed_in": "r²SCAN+rVV10", "starting_structure": "a calculated one from the Materials Project"}, "ground_state": {"method": "r²SCAN+rVV10", "program": "our DFT code", "energy_above_hull_meV_per_atom": 0, "magnetic_order": "none"}, "notes_on_the_results": {"notes": ["Aligned by the mean electrostatic potential, HSE06's valence-band top lies 0.39 eV below r²SCAN+rVV10's, and its conduction-band bottom 0.19 eV above r²SCAN+rVV10's, whose gap is 1.57 eV with the supercell's settings. These values leave out spin–orbit coupling, which hardly changes the ground state's gap. Unless it is said below, a deep level stays put while those edges move, so its depth changes by that edge's shift.", "At the level (+1/0) the hole is localised on a pair of S that were 3.61 Å apart, though it is at the point of spreading. Its energy is taken from the orbital that it empties, in the distorted cell with that orbital filled, since r²SCAN would spread it out, and moves with the valence-band top from r²SCAN to HSE06. In our tests holes that spread this far over their neighbours came out 0.2 to 0.3 eV too deep in a cell of the usual size.", "At a charge of 0, it has 3 Sn at 2.17 Å, where S had 3 Sn at 2.57 Å, and lies 0.7 Å off the site. At a charge of +1 the defect has the localised hole. It is shared by two S, which close from 3.61 to 3.41 Å and hold 28% of its orbital each.", "At a charge of +2 it or the atoms near it can rearrange, but the best such structure that was found misses being stable by 0.00 eV where it comes nearest: it has 1 S at 1.72 Å and 2 Sn at 2.16 Å, where S had 3 Sn at 2.57 Å (of which 1 Sn is now 3.64 Å away), and lies 2.5 Å off the site.", "These further numbers aren't settled. The distortion that traps the hole costs 0.36 eV, so that its light would peak at 1.68 eV.", "At a charge of +1 the hole is no deeper than so loose a carrier can come out too deep, so it may not be localised at all. The level (+1/0) lies so near the valence-band top that the charge +1 may not be stable. An electron that might trap itself beside it wasn't sought. Only the nearest neighbours are listed, so longer bonds may be left out."]}, "run_times": {"this_property": ["Our DFT code, r²SCAN single point, 2 runs (6 atoms): 9 s (98 k-points) and 13 s (400 k-points) on 4 vCPUs (Intel Xeon).", "Our DFT code, r²SCAN single point with band energies, 4 runs (6 atoms): from 7 s (192 k-points, bands at 4 k-points) to 19 s (98 k-points, bands at 64 k-points) on 4 vCPUs, summing to 45 s.", "Our DFT code, HSE06 single point with band energies (6 atoms, 98 k-points, bands at 4 k-points): 38 s on 16 vCPUs (AMD EPYC).", "Our DFT code, r²SCAN DFPT Γ-point phonons, permittivity and Born charges with their ground state (6 atoms, 192 k-points, further k-points of its own for the field's response): 18 s on 16 vCPUs (AMD EPYC).", "pydefect, finite-size charge corrections, 22 runs: 2 to 5 s each on 4 vCPUs (AMD EPYC), summing to 71 s.", "Its runs, timed or not, include those on the perfect crystal, and any on an element, but not those behind its hull of competing phases."]}}